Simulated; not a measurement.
{"formula": "MgTi14O25", "space_group": "C2/c", "property": "refractive index and optical absorption", "method": {"name": "r²SCAN+U by independent particles, moved to HSE06's gap, without excitons, local fields, phonons or spin–orbit coupling", "program": "dft", "known_error": "We have no test on magnets, and in our tests on 54 other crystals with direct gaps over 1.2 eV, it missed the refractive index measured below the gap by 3% on average."}, "notes": ["HSE06 can hold up moments and open a false gap in a compound that is really a metal, as many with one d electron or a mixed valence are.", "The onsets share the error of HSE06's gap. In our tests on seven magnetic oxides of Ti or V, HSE06's gap was 0.9 to 2.2 eV wider than the measured one.", "Coordinates of k are in the reciprocal axes of the conventional cell.", "The remaining notes are on the crystal's structure and ground state.", "r²SCAN+U can choose the wrong magnetic order, or give one to a crystal that really has none.", "A U can give moments to a compound with one d electron that really has none, as it does the metal SrVO₃, and VO₂, whose ions really pair."], "caution": "Some of these results are doubtful; see the notes after them.", "values": {"refractive_index_at_long_wavelengths": 2.45, "electronic_permittivity": 6.03, "refractive_index_at_589_nm": 2.01, "refractive_index_at_589_nm_by_polarisation": {"at 7° from a": 1.71, "nearly perpendicular to the ab plane": 2.03, "along b": 2.26}, "birefringence_at_long_wavelengths": 0.164, "birefringence_at_589_nm": 0.557, "abbe_number": null, "onset_of_direct_absorption_at_1_per_μm_eV": 1.16, "onset_above_band_gap_eV": 0.0, "onset_of_direct_absorption_at_10_per_μm_eV": 1.29, "direct_absorption_at_589_nm_per_μm": 13, "efficiency_of_an_ideal_solar_cell_0.5_μm_thick_by_direct_absorption_percent": 33.3}, "structure": {"cell": {"a": 19.001, "b": 9.856, "c": 12.589, "beta": 127.11}, "sites": [["Mg", "4e", 0, 0.1901, 0.25], ["Ti", "8f", 0.0238, 0.3626, 0.0614], ["Ti", "8f", 0.0765, 0.1348, 0.9388], ["Ti", "8f", 0.0972, 0.3061, 0.7444], ["Ti", "8f", 0.1252, 0.1358, 0.5624], ["Ti", "8f", 0.1712, 0.3649, 0.4317], ["Ti", "8f", 0.2, 0.1946, 0.2544], ["Ti", "8f", 0.2252, 0.3638, 0.0644], ["O", "4e", 0, 0.7804, 0.25], ["O", "8f", 0.0283, 0.1767, 0.5708], ["O", "8f", 0.0469, 0.4485, 0.6219], ["O", "8f", 0.0578, 0.0443, 0.39], ["O", "8f", 0.0767, 0.3068, 0.4403], ["O", "8f", 0.1028, 0.2706, 0.2586], ["O", "8f", 0.1255, 0.3032, 0.0701], ["O", "8f", 0.1485, 0.0449, 0.1173], ["O", "8f", 0.1507, 0.4586, 0.8828], ["O", "8f", 0.1702, 0.192, 0.9323], ["O", "8f", 0.1989, 0.2256, 0.7458], ["O", "8f", 0.2277, 0.1858, 0.5682], ["O", "8f", 0.2457, 0.4495, 0.6136]], "relaxed_in": "r²SCAN+U (U = 1.4 eV on Ti)", "starting_structure": "a calculated one from the Materials Project"}, "ground_state": {"method": "r²SCAN+U", "program": "dft", "energy_above_hull_meV_per_atom": 3, "magnetic_order": "antiferromagnetic", "kind_of_order_is_decided_in_this_method": false}, "notes_on_the_results": {"notes": ["Every transition is moved up by 0.62 eV, which makes the least direct gap 1.16 eV, as in HSE06. That is also its band gap. The calculated cell is nearly 5 copies of a smaller one, whose bands it folds together, so the least direct gap here may be an indirect gap of that smaller cell.", "The transition across r²SCAN+U's least direct gap, at the zone-boundary point k = (1, 0, 0) in this cell's folded zone, is forbidden or nearly so: its Kane energy 2|p|²/m is under 0.01 eV. No transition at that point up to 3.0 eV higher has a mean Kane energy of 1 eV.", "Up to 8 eV, the mean ε₂, smoothed by 0.1 eV, has peaks of 3.5 at 1.7 eV and 5.0 at 5.7 eV.", "Light of 589 nm lies above the direct gap, so the index there is the real part of a complex one, which we haven't tested and which can change fast with the wavelength. The mean index doesn't rise from 656 nm to 486, where it is 2.37 and 2.12, so it has no Abbe number.", "Sunlight (AM1.5G) offers 42.0 mA/cm² above the band gap of 1.16 eV, of which a film 500 nm thick on a mirror, with no reflection at its front, absorbs 41.8. With only the radiative loss of a perfect absorber with that gap, a film's efficiency would be 33.3%. That is as uncertain as the absorption near the edge.", "The shift exceeds the gap that it corrects, so the strength of the absorption near the edge is uncertain. Where that absorption is strong, the index is uncertain too, even at long wavelengths. In a magnet one shift for all transitions is crude, and those within an ion's own shell, which colour many such crystals, are missing.", "The remaining notes are on the crystal's structure and ground state.", "The magnetic order is undecided, since the lowest states are too close to rank with confidence."]}, "run_times": {"this_property": ["HSE06 single point with band energies (80 atoms, 9 k-points, bands at 3 k-points, spin-polarised): 4.8 min on 32 vCPUs (AMD EPYC).", "r²SCAN+U single point with independent-particle optics (80 atoms, 48 k-points, 681 bands, k·p interpolation between the k-points, spin-polarised): 19 min on 16 vCPUs (Intel Xeon).", "r²SCAN+U single point with independent-particle optics (80 atoms, 48 k-points, 1 k-point for the optics, 238 empty bands, spin-polarised): 27 min on 16 vCPUs (AMD EPYC).", "Together these used 15 vCPU-hours."]}}